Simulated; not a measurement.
{"formula": "Bi6VO12", "space_group": "R-3", "property": "surface energy and work function", "of": {"face": "(2 1 -3 4)", "termination": "4 O, with O at 0.22 Å beneath it as cut"}, "method": {"name": "r²SCAN on a slab", "program": "dft", "known_error": "In our r²SCAN tests, work functions were 0.2 eV too low on average and up to 0.7 (37 faces of 16 crystals), and five elements' mean surface energies within 21% of measurement; compounds' are untested."}, "notes": ["The surface stress is rough: in our test on one face of a metal, it went from 0.8 to 1.9 N/m with the mesh and the thickness.", "The slab is bare and stoichiometric. A learned potential (PET-OMat) chose its cut and starting positions, from which r²SCAN relaxed it, with its middle held. A reconstruction may have been missed, and no other thickness was tried.", "The values leave out spin–orbit coupling."], "caution": "Some of these results are doubtful; see the notes after them.", "values": {"surface_energy_J_per_m2": null, "work_function_eV": 5.2, "tensile_surface_stress_averaged_over_directions_N_per_m": -0.9, "outer_atoms_move_out_from_slab_middle_A": {"O": {"least": -0.6, "greatest": 0.33}}}, "structure": {"cell": {"a": 10.185, "c": 9.321}, "sites": [["Bi", "18f", 0.0494, 0.2452, 0.6642], ["V", "3a", 0, 0, 0], ["O", "18f", 0.0419, 0.1713, 0.8865], ["O", "18f", 0.0408, 0.2048, 0.3869]], "relaxed_in": "r²SCAN", "starting_structure": "a calculated one from the Alexandria database", "slab": {"atoms": 114, "thickness_A": 11.5, "surface_cell": {"a": 6.65, "b": 22.09, "gamma": 84.0}}}, "ground_state": {"method": "r²SCAN", "program": "dft", "energy_above_hull_meV_per_atom": 103, "magnetic_order": "none"}, "notes_on_the_results": {"notes": ["Relaxed in a learned potential, the crystal would itself distort in this face's cell. That may have lowered the surface energy by up to 0.04 J/m², so it isn't given as a value. The slab's free planes may have distorted too, so its other values are less sure.", "Relaxing forms new Bi–O bonds of 2.11 Å in place of severed ones.", "It moves O atoms by up to 1.6 Å, so the values are of a face that has rearranged, and may no longer end as it was cut.", "The atoms of so soft a crystal can stay where the learned potential left them, with forces under the limit, so the outer atoms' moves are unsure.", "The cut breaks 12.3 Bi–O (2.17 to 2.61 Å) and 1.4 V–O (1.90 Å) bonds per nm², besides 2.7 Bi–O (2.73 to 2.80 Å) contacts, for the two new faces together.", "The remaining notes are on the crystal's structure and ground state.", "By learned potentials' estimate, a mixture with Bi₃VO₇ (from OQMD, space group P-1), which is large and not calculated here, lies about 6 meV per atom below the lowest calculated mixture of competing phases. That is too little for an estimate to count, so the energy above the hull may be too low. The estimate rests on a structure that a learned potential relaxed, and DFT didn't.", "The ground state's Fermi level lies about 0.3 eV below a gap of about 1.5 eV, with 1 hole between them for every 19 atoms."]}, "run_times": {"this_property": ["The learned potential PET-OMat, first guess at the structure, which DFT may not use (19 atoms): 10 s on 4 vCPUs (Intel Xeon).", "The learned potential PET-OMat, screening and relaxations of candidate slabs, 5 runs: from 9 s (at most 112 atoms) to 5.8 min (at most 112 atoms, 12 faces) on 16 vCPUs, summing to 12 min.", "r²SCAN relaxation in a fixed cell, 4 runs (cell with vacuum): from 57 s (76 atoms, 16 k-points, 10 steps) to 7.1 min (114 atoms, 12 k-points, 16 steps) on 16 vCPUs (AMD EPYC), summing to 14 min.", "r²SCAN single point, 7 runs: from 46 s (76 atoms, 36 k-points, cell with vacuum) to 2.6 min (114 atoms, 27 k-points, cell with vacuum) on 16 vCPUs, summing to 11 min.", "Together these used 9.9 vCPU-hours.", "These runs were for 4 cuts of its faces together."]}}